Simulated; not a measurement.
{"formula": "Y5ScN6", "space_group": "C2/m", "property": "quasiparticle band gap", "method": {"name": "G₀W₀ from r²SCAN, without phonons or spin–orbit coupling, but for the values that name the coupling", "program": "dft", "known_error": "In our tests on 44 semiconductors without heavy atoms, none an oxide, G₀W₀ from r²SCAN missed the measured band gap by 0.15 eV on average, and was more often too wide."}, "notes": ["For the gap with spin–orbit coupling, each band edge is moved as the coupling moves it in r²SCAN.", "The DFT code gives the quasiparticle levels, and our own scripts extrapolate them in plane waves and k-points and interpolate them onto a denser mesh of k-points.", "Coordinates of k are in the reciprocal axes of the conventional cell."], "caution": "Some of these results are doubtful; see the notes after them.", "structure": {"cell": {"a": 5.923, "b": 10.26, "c": 5.92, "beta": 109.47}, "sites": [["Y", "2a", 0, 0, 0], ["Y", "4g", 0, 0.335, 0], ["Y", "4h", 0, 0.1669, 0.5], ["Sc", "2d", 0, 0.5, 0.5], ["N", "4i", 0.2568, 0, 0.7452], ["N", "8j", 0.2443, 0.3375, 0.7455]], "relaxed_in": "r²SCAN", "starting_structure": "a calculated one from the Alexandria database"}, "values": {"band_gap_eV": 1.14, "gap_type": "indirect", "valence_top_at": "Γ", "conduction_bottom_at": "zone-boundary point k = (0.5, 0.5, −0.5)", "least_direct_gap_eV": 1.64, "least_direct_gap_at": "zone-boundary point k = (0.5, 0.5, −0.5)", "numerical_error_eV": 0.09, "quasiparticle_weight_at_valence_top": 0.74, "quasiparticle_weight_at_conduction_bottom": 0.79, "gap_between_the_same_states_in_r²SCAN_eV": 0.54, "gap_between_the_same_states_with_bare_exchange_eV": 7.5, "band_gap_with_spin_orbit_eV": 1.12, "least_direct_gap_with_spin_orbit_eV": 1.61}, "ground_state": {"method": "r²SCAN", "program": "dft", "energy_above_hull_meV_per_atom": 35, "band_gap_eV": 0.54, "magnetic_order": "none"}, "notes_on_the_results": {"notes": ["Those differ slightly, which adds to the error of any difference between the runs, and can by itself fail a check.", "In r²SCAN the conduction-band bottom is at the zone-boundary point k = (0, 1, 0), where G₀W₀'s band is too near its own bottom to tell which is lower.", "On 96 k-points, with the screening and the empty bands cut off at 100 eV, G₀W₀'s gap is an unconverged 0.68 eV. Extrapolating the mesh, from 36 and 96 points, changes that by +0.04 eV. Extrapolating the basis, by runs with harder PAW files and cutoffs of up to 260 eV on a coarser mesh, and by a remainder that is fitted to higher cutoffs in small cells, changes it by +0.42 eV. The numerical error is about ±0.09 eV, mostly from the basis.", "Spin–orbit coupling changes r²SCAN's gap by under 0.02 eV."]}, "run_times": {"this_property": ["G₀W₀@r²SCAN quasiparticle energies with their ground state, 2 runs (12 atoms, 433 bands, 100 eV screening cutoff): 7 s (3 k-points) and 35 s (36 k-points) on 4 vCPUs (AMD EPYC).", "G₀W₀@r²SCAN quasiparticle energies with their ground state (12 atoms, 96 k-points, 433 bands, 100 eV screening cutoff): 42 s on 16 vCPUs (AMD EPYC).", "G₀W₀@r²SCAN quasiparticle energies with their ground state, 3 runs (12 atoms, 3 k-points): from 36 s (462 bands, 105 eV screening cutoff) to 4.8 min (1,662 bands, 260 eV screening cutoff) on 4 vCPUs (AMD EPYC), summing to 6.6 min.", "r²SCAN single point with band energies (12 atoms, 135 k-points, bands at 37 k-points): 14 s on 4 vCPUs (AMD EPYC).", "r²SCAN+SOC single point with band energies (12 atoms, 100 k-points, with a search for the band edges over many further k-points): 15 s on 16 vCPUs (AMD EPYC).", "Together these used 45 vCPU-minutes."]}}